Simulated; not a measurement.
{"formula": "LaTeF", "space_group": "P6_3/mmc", "property": "Seebeck coefficient against doping and temperature", "of": {"carriers": "electrons"}, "method": {"name": "Boltzmann equation at a constant relaxation time, on HSE06's bands with spin–orbit coupling, as our own script fitted them to its levels and r²SCAN's", "program": "The DFT code and BoltzTraP2 26.3.1", "known_error": "In our only tests with gaps over 1 eV in r²SCAN, on three oxides and TiCoSb, whose gaps reach 2.2 eV, it fell short of all 14 measured coefficients, typically by a third. Our checks add no k-points between the lines that a note describes, so a value can occasionally be off by several times what they show, above all where many bands cross near an edge, as in a supercell."}, "notes": ["Each mass is that of one parabolic band with as many electrons and the same conductivity or Seebeck coefficient.", "The values without an axis are for grains of all orientations side by side.", "While one sign of carrier conducts, the coefficient depends on how the relaxation time changes with energy, and not on its length. The second set of values has scattering in proportion to the density of states, which in doped crystals missed measurements by more, nearly always falling short, and sometimes had the wrong sign.", "Doping only moves the Fermi level in the static crystal's bands, which is crude at 10²¹ per cm³. Phonon drag and polarons are left out, and whether the crystal can be so doped or so heated isn't calculated.", "The remaining notes are on the crystal's structure and ground state.", "The gap in r²SCAN is typically 20 to 30% too narrow, by our tests.", "With spin–orbit coupling a gap in r²SCAN is usually too narrow, so it needn't be nearer the real one than the gap without."], "caution": "Some of these results are doubtful; see the notes after them.", "structure": {"cell": {"a": 4.312, "c": 9.073}, "sites": [["La", "2c", "1/3", "2/3", 0.25], ["Te", "2a", 0, 0, 0], ["F", "2d", "1/3", "2/3", 0.75]], "relaxed_in": "r²SCAN", "starting_structure": "a calculated one, made by putting other elements into a structure from the Materials Project or the Crystallography Open Database and relaxing it with the learned potential PET-OMat"}, "values": {"net_doping_per_cm3": [1e+18, 1e+19, 1e+20, 1e+21], "seebeck_coefficient_microvolt_per_K": {"300 K": [-331, -152, -42, null], "600 K": [-426, -234, -84, null], "900 K": [-483, -289, -124, null]}, "seebeck_coefficient_with_scattering_by_density_of_states_microvolt_per_K": {"300 K": [-282, -109, -17, null], "600 K": [-371, -183, -43, null], "900 K": [-423, -230, -69, null]}, "seebeck_coefficient_by_axis_microvolt_per_K": {"a": {"300 K": [-330, -150, -41, null], "600 K": [-424, -232, -83, null], "900 K": [-481, -287, -123, null]}, "c": {"300 K": [-333, -155, -42, null], "600 K": [-429, -237, -86, null], "900 K": [-486, -292, -127, null]}}, "conductivity_over_relaxation_time_1e18_per_ohm_m_s": {"300 K": [0.095, 0.92, 7.9, null], "600 K": [0.089, 0.87, 7.6, null], "900 K": [0.083, 0.82, 7.4, null]}, "conductivity_over_relaxation_time_by_axis_1e18_per_ohm_m_s": {"a": {"300 K": [0.089, 0.85, 7.1, null], "600 K": [0.082, 0.8, 6.9, null], "900 K": [0.076, 0.75, 6.6, null]}, "c": {"300 K": [0.11, 1.1, 9.4, null], "600 K": [0.1, 1.0, 9.2, null], "900 K": [0.098, 0.97, 8.9, null]}}, "undoped_seebeck_coefficient_microvolt_per_K": {"600 K": -393, "900 K": -312}, "undoped_seebeck_coefficient_with_scattering_by_density_of_states_microvolt_per_K": {"600 K": -811, "900 K": -614}, "undoped_seebeck_coefficient_by_axis_microvolt_per_K": {"a": {"600 K": -209, "900 K": -196}, "c": {"600 K": -791, "900 K": -544}}, "undoped_conductivity_over_relaxation_time_1e18_per_ohm_m_s": {"600 K": 5e-06, "900 K": 0.00074}, "undoped_conductivity_over_relaxation_time_by_axis_1e18_per_ohm_m_s": {"a": {"600 K": 5.1e-06, "900 K": 0.00074}, "c": {"600 K": 4.7e-06, "900 K": 0.00075}}, "undoped_carriers_of_each_sign_per_cm3": {"600 K": 37000000000000.0, "900 K": 6100000000000000.0}, "fermi_level_above_the_conduction_band_bottom_eV": {"300 K": [-0.03, 0.05, 0.24, null], "600 K": [-0.12, 0.01, 0.23, null], "900 K": [-0.24, -0.05, 0.21, null]}, "conductivity_mass_in_electron_masses": {"300 K": [0.3, 0.31, 0.36, null], "600 K": [0.32, 0.32, 0.37, null], "900 K": [0.34, 0.34, 0.38, null]}, "seebeck_mass_in_electron_masses": {"300 K": [0.28, 0.29, 0.3, null], "600 K": [0.29, 0.3, 0.32, null], "900 K": [0.31, 0.31, 0.34, null]}, "highest_power_factor_over_relaxation_time_1e10_W_per_m_K2_s": {"300 K": 2.2, "600 K": 6.0, "900 K": 15}, "doping_at_that_power_factor_per_cm3": {"300 K": 2e+19, "600 K": 4e+19, "900 K": 4e+20}, "seebeck_coefficient_at_that_power_factor_microvolt_per_K": {"300 K": -123, "600 K": -134, "900 K": -78}, "with_a_coefficient_of_at_least_100_microvolt_per_K": {"highest_power_factor_over_relaxation_time_1e10_W_per_m_K2_s": {"900 K": 12}, "doping_at_that_power_factor_per_cm3": {"900 K": 2e+20}, "seebeck_coefficient_at_that_power_factor_microvolt_per_K": {"900 K": -101}}, "gap_of_these_bands_eV": 1.36}, "ground_state": {"method": "r²SCAN", "program": "dft", "energy_above_hull_meV_per_atom": 9, "magnetic_order": "none"}, "notes_on_the_results": {"notes": ["The bands are r²SCAN's, corrected by a fit to HSE06's own levels at 55 k-points. Near the edges the fit misses a point that is left out of it by about 10 meV, on average.", "The bands have a gap of 1.36 eV, against a gap of 1.01 eV in r²SCAN with spin–orbit coupling. HSE06 places f bands only roughly, so these results would be unreliable if the narrow f bands of La lay near a band edge, which this calculation doesn't tell.", "Within 0.3 eV of their bottom, the conduction bands have minima at Γ (one valley).", "The sums count the calculated bands' states within 1.2 eV of the band edges, with BoltzTraP2's limit on the Fermi function's argument (fd._FD_XMAX) set to 60. For the second set, our script finds the mean squared velocity at each energy in bins of 0.005 meV, on up to eight randomly shifted k-meshes.", "BoltzTraP2 interpolated the bands from 144 k-points that symmetry leaves distinct, and misses further points near the edges by about 2 meV. The crystal's lattice planes lie up to 9.1 Å apart, so each k-point near a band edge was put on a line of 16 across the zone, at right angles to those planes. As a check, the sums were repeated with lines of half as many, and with a Fourier series that is smoother from one line to the next, each time with other random shifts. That changes the given tables of Seebeck coefficients and conductivities by 2% or less, with a coefficient's size taken as at least 86 μV/K and at most 500.", "The undoped values hang on the gap, and the coefficient above all on the assumption that electrons and holes have the same relaxation time. At 600 and 900 K they hold only for a perfect crystal, since a real one's defects can outnumber so few carriers. At 300 K so few carriers cross the gap that they aren't given.", "A null Seebeck coefficient at one doping is where the Fermi level would lie over 0.5 eV beyond the gap, which wasn't calculated.", "The highest power factor is sought among the dopings of 10¹⁷ to 10²¹ per cm³ that give the coefficient the carriers' own sign, and leave the Fermi level within 0.5 eV of the gap. At 900 K it is still rising at one of those limits. At 900 K its coefficient is under 100 μV/K in size, so the carriers' own conduction of heat would leave a poor thermoelectric.", "The remaining notes are on the crystal's structure and ground state.", "The crystal lies 9 meV per atom above another structure of this formula, one from OQMD in space group P-6m2."]}, "run_times": {"this_property": ["r²SCAN+SOC single point with band energies, 2 runs (6 atoms, 81 k-points): 12 s (bands at 38 k-points) and 22 s (bands at 36 k-points) on 16 vCPUs (Intel Xeon).", "r²SCAN+SOC single point with band energies, 4 runs (6 atoms, 81 k-points): from 15 s (bands at 3 k-points) to 18 s (bands at 4 k-points) on 4 vCPUs (Intel Xeon), summing to 66 s.", "Gaussian-process model of a hybrid's correction to the bands, 4 runs: 1 to 2 s each on 4 vCPUs (AMD EPYC), summing to 6 s.", "HSE06+SOC single point with band energies, 3 runs (6 atoms, 50 k-points, light settings): from 41 s (bands at 16 k-points) to 2.8 min (bands at 20 k-points) on 16 vCPUs, summing to 4.3 min.", "r²SCAN+SOC single point with band energies (6 atoms, 81 k-points, bands at 84 k-points): 20 s on 16 vCPUs (Intel Xeon).", "BoltzTraP2, band interpolation and Boltzmann transport, 3 runs (6 atoms, 6 bands): from 6 s to 7 s (both of those: 144 irreducible k-points) on 4 vCPUs (AMD EPYC), summing to 20 s.", "BoltzTraP2, band interpolation and search for valleys (6 atoms, 6 bands, 66 irreducible k-points): 3 s on 4 vCPUs (AMD EPYC).", "Together these used 89 vCPU-minutes."]}}